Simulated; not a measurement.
{"molecule": "TeBr2", "what": "The cross section and rate for the ionisation of tellurium dibromide by electrons, with its polarisability, in the gas", "formula": "Br2Te", "about": "Each species is calculated as one molecule in vacuum, in its lowest form found. Molecules are chosen to fill series, and some have never been made.", "series": ["The ions of MBr2, in the gas", "The ions of TeBrX, in the gas", "The ions of TeX2, in the gas", "The ions of TeOₙBr2, in the gas", "The ions of TeH₂₋ₙBrₙ, in the gas", "The ions of TeMe₂₋ₙBrₙ, in the gas", "The ions of TeBrₙ, in the gas", "The ions of TeBr₂₋ₙ(NH2)ₙ, in the gas"], "method": {"structure": "The lowest form found of the neutral, a singlet, from starts that the learned potential OrbMol-v2 proposed. It was relaxed in ωB97X-D3(BJ), in PySCF.", "cross_section": "The binary-encounter-Bethe (BEB) model of Kim and Rudd (Phys. Rev. A 50, 3954), a formula with no fitted constant, on the binding and kinetic energies of Hartree–Fock orbitals from PySCF 2.15.1. Those are in def2-TZVP. The level with the largest share (92%) of the orbital that ωB97X-D3(BJ)'s ion lacks is moved to ωB97M-V's vertical ionisation energy, as is any that lies above that, and the others keep Hartree–Fock's energies, which are often too deep. The rates depend strongly on those levels, so they're rougher than the peak. It's the total over all the ions that a collision gives, but leaves out excitation followed by autoionisation. Orbitals of like energies are listed together. Atoms beyond Ne have that basis uncontracted, and SBKJC core potentials, after Huo and Kim (Chem. Phys. Lett. 319, 576). Ionisation from those cores is left out.", "on_G₀W₀'s_levels": "The same sum, on ωB97X-D3(BJ)'s orbitals in that basis, with their binding energies from PySCF's G₀W₀ (density-fitted, by analytic continuation), and with no level moved. Each estimates a band of the photoelectron spectrum, without spin–orbit coupling, though beyond about 20 eV a real band often breaks up into satellites. Levels that DFT puts deeper than 40 eV only keep DFT's energies, and are marked so. A level's make-up is Löwdin's, in the free atoms' orbitals.", "dipole_and_polarisability": "ωB97M-V without its VV10 term, in PySCF, with all electrons in x2c-TZVPPall and diffuse functions. The polarisability is the electronic part alone, from the dipole in small static fields."}, "checks_against_measurements": ["On 13 measured peak cross sections of main-group molecules (etchants, CO2 and halides of Si, Ga, Ge and Sn), BEB on Hartree–Fock's levels is off by a mean of 1.54 Å² (20.6%), and it misses the limits that were set beforehand (20% in values, 50% in their differences, and 85% of those with the right sign). Its mean signed error is -9.8%, and its largest is 3.71 Å². Its differences between related molecules are 38% off, and 10 of the 11 that are clearly not zero have the right sign. On those 13, BEB on G₀W₀'s levels is off by 22.7%, and misses the limits too. On 7 more (alcohols, oxides of nitrogen and C2H2), which are too few to judge, the two are off by 12.5% and 20.6%, or 16.1% and 19.5% with a rough value for SiMe4.", "The rates, and the cross sections away from the peak, aren't checked.", "On 240 measured photoelectron bands up to 20 eV, of 50 small closed-shell molecules with no metal (matched in order), G₀W₀ is off by a mean of 0.24 eV (1.6%) and at most 1.0 eV, which passes the limit of 3% that was set beforehand. On 58 measured first bands of closed shells, many with heavy atoms, G₀W₀ is off by a mean of 0.15 eV (1.3%) and at most 0.5 eV, which passes the limit of 3% that was set beforehand. Radicals' aren't checked.", "On 16 measured polarisabilities (of hydrides, halides, three metallocenes and OsO4), ωB97M-V is off by a mean of 0.31 Å³ (3.6%), which passes the limit of 6% that was set beforehand, as do its trends. It had no case like this one, so this counts as unchecked."], "vertical_ionisation_energy_eV": {"ωB97M-V": 8.63, "PBE0-D3(BJ)": 8.48, "r²SCAN-D4": 8.36, "B2GP-PLYP-D3(BJ)": 8.51, "CCSD(T)": 8.57}, "Hartree–Fock_orbitals_[binding_eV,kinetic_eV,electrons]": [[8.7, 15.3, 2, "moved to the ionisation energy"], [11.5, 18.3, 4], [11.9, 18.0, 2], [12.9, 14.7, 2], [13.3, 14.9, 2], [14.0, 16.3, 2], [21.7, 12.1, 2], [28.2, 13.3, 2], [29.1, 11.4, 2]], "BEB_cross_section_Å²": {"10 eV": 0.391, "12 eV": 1.08, "15 eV": 3.29, "20 eV": 6.67, "30 eV": 10.4, "50 eV": 12.8, "70 eV": 12.7, "100 eV": 11.7, "200 eV": 8.59, "500 eV": 4.74, "1000 eV": 2.8}, "its_peak": {"eV": 58, "Å²": 12.9}, "BEB_rate_coefficient_for_Maxwellian_electrons_m³_per_s": {"kT = 2 eV": {"value": 6.3e-16, "with_the_methods'_highest_and_lowest_ionisation_energies": [6.3e-16, 7.2e-16]}, "kT = 3 eV": {"value": 4.4e-15, "with_the_methods'_highest_and_lowest_ionisation_energies": [4.4e-15, 4.7e-15]}, "kT = 5 eV": {"value": 2.5e-14, "with_the_methods'_highest_and_lowest_ionisation_energies": [2.5e-14, 2.6e-14]}, "kT = 10 eV": {"value": 1.1e-13, "with_the_methods'_highest_and_lowest_ionisation_energies": [1.1e-13, 1.1e-13]}}, "on_G₀W₀'s_levels": {"G₀W₀_levels_[binding_eV,kinetic_eV,electrons,make-up]": [[8.5, 15.7, 2, "70% Te 5p, 30% Br 4p"], [10.8, 19.2, 2, "99% Br 4p"], [11.1, 18.1, 4, "92% Br 4p"], [12.0, 14.5, 2, "70% Br 4p, 29% Te 5p"], [12.7, 14.8, 2, "60% Br 4p, 32% Te 5p"], [13.4, 16.4, 2, "68% Br 4p, 26% Te 5p"], [19.6, 12.6, 2, "65% Te 5s, 20% Br 4s"], [24.3, 13.6, 2, "92% Br 4s"], [25.1, 11.3, 2, "75% Br 4s"]], "BEB_cross_section_Å²": {"10 eV": 0.45, "12 eV": 1.41, "15 eV": 4.05, "20 eV": 7.65, "30 eV": 11.8, "50 eV": 14.1, "70 eV": 13.9, "100 eV": 12.8, "200 eV": 9.29, "500 eV": 5.09, "1000 eV": 3.0}, "its_peak": {"eV": 56, "Å²": 14.2}, "BEB_rate_coefficient_for_Maxwellian_electrons_m³_per_s": {"kT = 2 eV": 7.8e-16, "kT = 3 eV": 5.3e-15, "kT = 5 eV": 2.9e-14, "kT = 10 eV": 1.3e-13}, "agreement": "Its first level, at 8.47 eV, is 2% below ωB97M-V's vertical ionisation energy. Its peak is 10% above that on Hartree–Fock's levels, and its rate at kT = 3 eV is 20% above theirs."}, "in_ωB97M-V": {"dipole_moment_D": 1.44, "mean_polarisability_Å³": 12.7}, "atoms_in_ωB97X-D3(BJ)_Å": "Te 0.000 0.000 0.000; Br -0.696 -0.420 2.317; Br 2.028 -1.384 -0.031", "run_times": ["ωB97X-D3(BJ) relaxations of a neutral species, with its vibrations, and its single points in four functionals and with spin–orbit coupling, and its ions at that structure, its Hartree–Fock orbitals and its dipole in small fields, in PySCF (3 atoms): 328 s on 4 vCPUs (AMD EPYC).", "ωB97X-D3(BJ) single points of a neutral and its cation, with the neutral's Hartree–Fock orbitals and G0W0 levels, in PySCF (3 atoms): 45 s on 4 vCPUs (AMD EPYC)."]}